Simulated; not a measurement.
{"formula": "Ba4B11O20F", "space_group": "Cmc2_1", "property": "Raman spectrum", "method": {"name": "harmonic modes at Γ, from force constants, Born charges and Raman tensors by perturbation theory in r²SCAN, with Placzek's formula for a powder's areas at 532 nm and 300 K, off resonance", "program": "The DFT code, with our own scripts for the modes, their symmetries and their areas", "known_error": "In our tests on 40 insulators, half of 110 measured Raman lines were met within 1.4%, and nine in ten within 7%; none of those crystals had an imaginary mode at Γ."}, "notes": ["Strongest means of largest area. Widths aren't calculated, and a narrow line may stand taller.", "A mode whose frequency is imaginary or zero has no Raman strength.", "Only a few kinds of bond are examined in naming a mode's motion, so it may also stretch others.", "Polar modes are given at their transverse frequencies, with only the Raman area that is scattered within about 15 cm⁻¹ of those. Their longitudinal and oblique waves scatter at other frequencies, and are left out of the lines, the total and the shares.", "A negative frequency is an imaginary one.", "Stability away from Γ wasn't calculated.", "The remaining notes are on the crystal's structure and ground state.", "The gap in r²SCAN is typically 20 to 30% too narrow, by our tests."], "caution": "Some of these results are doubtful; see the notes after them.", "values": {"lines_allowed_by_symmetry": 213, "strongest_line_cm-1": null, "strongest_line_percent_of_area": null, "strongest_line_efficiency_1e-9_per_cm_per_sr": null, "total_efficiency_1e-9_per_cm_per_sr": null, "lines": [{"frequency_cm-1": -48, "symmetry": "A2", "area_percent_of_strongest": null, "kinetic_energy_and_motion": "O 77%"}, {"frequency_cm-1": 29, "symmetry": "B1", "area_percent_of_strongest": null, "kinetic_energy_and_motion": "O 52%, Ba 41%"}, {"frequency_cm-1": 34, "symmetry": "B2", "area_percent_of_strongest": null, "kinetic_energy_and_motion": "Ba 65%, O 28%"}, {"frequency_cm-1": 36, "symmetry": "A1", "area_percent_of_strongest": null, "kinetic_energy_and_motion": "Ba 88%"}, {"frequency_cm-1": 46, "symmetry": "B2", "area_percent_of_strongest": null, "kinetic_energy_and_motion": "Ba 66%, O 27%"}, {"frequency_cm-1": 49, "symmetry": "A2", "area_percent_of_strongest": null, "kinetic_energy_and_motion": "Ba 94%"}, {"frequency_cm-1": 50, "symmetry": "B1", "area_percent_of_strongest": null, "kinetic_energy_and_motion": "Ba 84%"}, {"frequency_cm-1": 57, "symmetry": "A1", "area_percent_of_strongest": null, "kinetic_energy_and_motion": "Ba 67%, O 26%"}, {"frequency_cm-1": 58, "symmetry": "A2", "area_percent_of_strongest": null, "kinetic_energy_and_motion": "Ba 77%, O 18%"}, {"frequency_cm-1": 66, "symmetry": "A1", "area_percent_of_strongest": null, "kinetic_energy_and_motion": "Ba 81%"}, {"frequency_cm-1": 70, "symmetry": "B1", "area_percent_of_strongest": null, "kinetic_energy_and_motion": "O 56%, Ba 30%"}, {"frequency_cm-1": 74, "symmetry": "B2", "area_percent_of_strongest": null, "kinetic_energy_and_motion": "Ba 88%"}, {"frequency_cm-1": 75, "symmetry": "A2", "area_percent_of_strongest": null, "kinetic_energy_and_motion": "Ba 81%, O 16%"}, {"frequency_cm-1": 76, "symmetry": "B2", "area_percent_of_strongest": null, "kinetic_energy_and_motion": "O 49%, Ba 41%"}, {"frequency_cm-1": 81, "symmetry": "A2", "area_percent_of_strongest": null, "kinetic_energy_and_motion": "Ba 55%, O 38%"}, {"frequency_cm-1": 83, "symmetry": "A1", "area_percent_of_strongest": null, "kinetic_energy_and_motion": "O 46%, Ba 44%"}, {"frequency_cm-1": 85, "symmetry": "A1", "area_percent_of_strongest": null, "kinetic_energy_and_motion": "Ba 82%"}, {"frequency_cm-1": 87, "symmetry": "A1", "area_percent_of_strongest": null, "kinetic_energy_and_motion": "Ba 83%"}, {"frequency_cm-1": 87, "symmetry": "B1", "area_percent_of_strongest": null, "kinetic_energy_and_motion": "O 45%, Ba 38%"}, {"frequency_cm-1": 87, "symmetry": "A2", "area_percent_of_strongest": null, "kinetic_energy_and_motion": "O 44%, Ba 40%"}, {"frequency_cm-1": 87, "symmetry": "B2", "area_percent_of_strongest": null, "kinetic_energy_and_motion": "Ba 60%, O 35%"}, {"frequency_cm-1": 94, "symmetry": "A2", "area_percent_of_strongest": null, "kinetic_energy_and_motion": "Ba 81%"}, {"frequency_cm-1": 96, "symmetry": "B1", "area_percent_of_strongest": null, "kinetic_energy_and_motion": "Ba 74%, O 17%"}, {"frequency_cm-1": 97, "symmetry": "A1", "area_percent_of_strongest": null, "kinetic_energy_and_motion": "Ba 49%, O 40%"}, {"frequency_cm-1": 98, "symmetry": "B2", "area_percent_of_strongest": null, "kinetic_energy_and_motion": "Ba 79%, O 17%"}, {"frequency_cm-1": 102, "symmetry": "B1", "area_percent_of_strongest": null, "kinetic_energy_and_motion": "Ba 55%, O 23%, F 19%"}, {"frequency_cm-1": 108, "symmetry": "B1", "area_percent_of_strongest": null, "kinetic_energy_and_motion": "Ba 66%, O 25%"}, {"frequency_cm-1": 117, "symmetry": "B2", "area_percent_of_strongest": null, "kinetic_energy_and_motion": "Ba 64%, O 30%"}, {"frequency_cm-1": 118, "symmetry": "B1", "area_percent_of_strongest": null, "kinetic_energy_and_motion": "O 43%, F 33%, Ba 19%"}, {"frequency_cm-1": 119, "symmetry": "A2", "area_percent_of_strongest": null, "kinetic_energy_and_motion": "F 39%, O 31%, Ba 22%"}, {"frequency_cm-1": 119, "symmetry": "A1", "area_percent_of_strongest": null, "kinetic_energy_and_motion": "O 48%, Ba 41%"}, {"frequency_cm-1": 128, "symmetry": "B2", "area_percent_of_strongest": null, "kinetic_energy_and_motion": "Ba 56%, O 36%"}, {"frequency_cm-1": 128, "symmetry": "A1", "area_percent_of_strongest": null, "kinetic_energy_and_motion": "O 71%, Ba 20%"}, {"frequency_cm-1": 129, "symmetry": "A2", "area_percent_of_strongest": null, "kinetic_energy_and_motion": "O 47%, F 36%"}, {"frequency_cm-1": 133, "symmetry": "B2", "area_percent_of_strongest": null, "kinetic_energy_and_motion": "O 59%, Ba 33%"}, {"frequency_cm-1": 136, "symmetry": "B1", "area_percent_of_strongest": null, "kinetic_energy_and_motion": "O 65%, F 20%"}, {"frequency_cm-1": 138, "symmetry": "A2", "area_percent_of_strongest": null, "kinetic_energy_and_motion": "O 67%"}, {"frequency_cm-1": 146, "symmetry": "B2", "area_percent_of_strongest": null, "kinetic_energy_and_motion": "Ba 55%, O 35%"}, {"frequency_cm-1": 153, "symmetry": "A1", "area_percent_of_strongest": null, "kinetic_energy_and_motion": "O 70%, Ba 18%"}, {"frequency_cm-1": 155, "symmetry": "A1", "area_percent_of_strongest": null, "kinetic_energy_and_motion": "Ba 48%, O 41%"}, {"frequency_cm-1": 156, "symmetry": "B1", "area_percent_of_strongest": null, "kinetic_energy_and_motion": "O 70%"}, {"frequency_cm-1": 166, "symmetry": "A2", "area_percent_of_strongest": null, "kinetic_energy_and_motion": "O 74%, B 18%"}, {"frequency_cm-1": 168, "symmetry": "B2", "area_percent_of_strongest": null, "kinetic_energy_and_motion": "O 71%, B 17%"}, {"frequency_cm-1": 175, "symmetry": "B1", "area_percent_of_strongest": null, "kinetic_energy_and_motion": "O 73%"}, {"frequency_cm-1": 177, "symmetry": "A1", "area_percent_of_strongest": null, "kinetic_energy_and_motion": "O 79%"}, {"frequency_cm-1": 182, "symmetry": "A1", "area_percent_of_strongest": null, "kinetic_energy_and_motion": "O 76%"}, {"frequency_cm-1": 186, "symmetry": "A2", "area_percent_of_strongest": null, "kinetic_energy_and_motion": "O 85%"}, {"frequency_cm-1": 188, "symmetry": "B2", "area_percent_of_strongest": null, "kinetic_energy_and_motion": "O 74%"}, {"frequency_cm-1": 200, "symmetry": "B2", "area_percent_of_strongest": null, "kinetic_energy_and_motion": "O 81%"}, {"frequency_cm-1": 212, "symmetry": "A1", "area_percent_of_strongest": null, "kinetic_energy_and_motion": "O 82%, B 17%"}, {"frequency_cm-1": 219, "symmetry": "A2", "area_percent_of_strongest": null, "kinetic_energy_and_motion": "O 82%, B 16%"}, {"frequency_cm-1": 224, "symmetry": "B1", "area_percent_of_strongest": null, "kinetic_energy_and_motion": "O 81%, B 18%"}, {"frequency_cm-1": 227, "symmetry": "B2", "area_percent_of_strongest": null, "kinetic_energy_and_motion": "F 75%"}, {"frequency_cm-1": 237, "symmetry": "A1", "area_percent_of_strongest": null, "kinetic_energy_and_motion": "F 74%, O 18%"}, {"frequency_cm-1": 254, "symmetry": "B2", "area_percent_of_strongest": null, "kinetic_energy_and_motion": "O 85%"}, {"frequency_cm-1": 259, "symmetry": "A2", "area_percent_of_strongest": null, "kinetic_energy_and_motion": "O 87%"}, {"frequency_cm-1": 260, "symmetry": "B1", "area_percent_of_strongest": null, "kinetic_energy_and_motion": "O 88%"}, {"frequency_cm-1": 262, "symmetry": "A1", "area_percent_of_strongest": null, "kinetic_energy_and_motion": "F 82%"}, {"frequency_cm-1": 266, "symmetry": "B1", "area_percent_of_strongest": null, "kinetic_energy_and_motion": "O 81%, B 19%"}, {"frequency_cm-1": 274, "symmetry": "A1", "area_percent_of_strongest": null, "kinetic_energy_and_motion": "O 77%"}, {"frequency_cm-1": 277, "symmetry": "B2", "area_percent_of_strongest": null, "kinetic_energy_and_motion": "O 79%"}, {"frequency_cm-1": 293, "symmetry": "B2", "area_percent_of_strongest": null, "kinetic_energy_and_motion": "O 82%, B 17%"}, {"frequency_cm-1": 297, "symmetry": "A2", "area_percent_of_strongest": null, "kinetic_energy_and_motion": "O 85%"}, {"frequency_cm-1": 300, "symmetry": "A1", "area_percent_of_strongest": null, "kinetic_energy_and_motion": "O 81%, B 18%"}, {"frequency_cm-1": 304, "symmetry": "B1", "area_percent_of_strongest": null, "kinetic_energy_and_motion": "O 84%, B 15%"}, {"frequency_cm-1": 304, "symmetry": "B2", "area_percent_of_strongest": null, "kinetic_energy_and_motion": "F 86%"}, {"frequency_cm-1": 307, "symmetry": "A2", "area_percent_of_strongest": null, "kinetic_energy_and_motion": "O 82%, B 18%"}, {"frequency_cm-1": 327, "symmetry": "A2", "area_percent_of_strongest": null, "kinetic_energy_and_motion": "O 88%"}, {"frequency_cm-1": 330, "symmetry": "B1", "area_percent_of_strongest": null, "kinetic_energy_and_motion": "O 86%"}, {"frequency_cm-1": 333, "symmetry": "B2", "area_percent_of_strongest": null, "kinetic_energy_and_motion": "O 80%, B 19%"}, {"frequency_cm-1": 336, "symmetry": "B1", "area_percent_of_strongest": null, "kinetic_energy_and_motion": "O 92%"}, {"frequency_cm-1": 338, "symmetry": "A1", "area_percent_of_strongest": null, "kinetic_energy_and_motion": "O 90%"}, {"frequency_cm-1": 342, "symmetry": "A1", "area_percent_of_strongest": null, "kinetic_energy_and_motion": "O 90%"}, {"frequency_cm-1": 344, "symmetry": "A2", "area_percent_of_strongest": null, "kinetic_energy_and_motion": "O 90%"}, {"frequency_cm-1": 350, "symmetry": "B2", "area_percent_of_strongest": null, "kinetic_energy_and_motion": "O 91%"}, {"frequency_cm-1": 356, "symmetry": "B1", "area_percent_of_strongest": null, "kinetic_energy_and_motion": "O 89%"}, {"frequency_cm-1": 362, "symmetry": "A1", "area_percent_of_strongest": null, "kinetic_energy_and_motion": "O 90%"}, {"frequency_cm-1": 378, "symmetry": "B2", "area_percent_of_strongest": null, "kinetic_energy_and_motion": "O 89%"}, {"frequency_cm-1": 381, "symmetry": "A2", "area_percent_of_strongest": null, "kinetic_energy_and_motion": "O 91%"}, {"frequency_cm-1": 384, "symmetry": "B1", "area_percent_of_strongest": null, "kinetic_energy_and_motion": "O 88%"}, {"frequency_cm-1": 398, "symmetry": "A2", "area_percent_of_strongest": null, "kinetic_energy_and_motion": "O 89%"}, {"frequency_cm-1": 405, "symmetry": "A1", "area_percent_of_strongest": null, "kinetic_energy_and_motion": "O 84%, B 16%"}, {"frequency_cm-1": 416, "symmetry": "B2", "area_percent_of_strongest": null, "kinetic_energy_and_motion": "O 86%"}, {"frequency_cm-1": 417, "symmetry": "A1", "area_percent_of_strongest": null, "kinetic_energy_and_motion": "O 87%"}, {"frequency_cm-1": 417, "symmetry": "B2", "area_percent_of_strongest": null, "kinetic_energy_and_motion": "O 89%"}, {"frequency_cm-1": 437, "symmetry": "A1", "area_percent_of_strongest": null, "kinetic_energy_and_motion": "O 87%"}, {"frequency_cm-1": 454, "symmetry": "B1", "area_percent_of_strongest": null, "kinetic_energy_and_motion": "O 90%"}, {"frequency_cm-1": 460, "symmetry": "B1", "area_percent_of_strongest": null, "kinetic_energy_and_motion": "O 83%, B 17%"}, {"frequency_cm-1": 462, "symmetry": "A1", "area_percent_of_strongest": null, "kinetic_energy_and_motion": "O 79%, B 21%"}, {"frequency_cm-1": 469, "symmetry": "B2", "area_percent_of_strongest": null, "kinetic_energy_and_motion": "O 79%, B 21%"}, {"frequency_cm-1": 477, "symmetry": "A2", "area_percent_of_strongest": null, "kinetic_energy_and_motion": "O 85%"}, {"frequency_cm-1": 478, "symmetry": "B2", "area_percent_of_strongest": null, "kinetic_energy_and_motion": "O 83%, B 17%"}, {"frequency_cm-1": 481, "symmetry": "A1", "area_percent_of_strongest": null, "kinetic_energy_and_motion": "O 80%, B 20%"}, {"frequency_cm-1": 485, "symmetry": "A2", "area_percent_of_strongest": null, "kinetic_energy_and_motion": "O 90%"}, {"frequency_cm-1": 486, "symmetry": "B2", "area_percent_of_strongest": null, "kinetic_energy_and_motion": "O 87%"}, {"frequency_cm-1": 498, "symmetry": "A1", "area_percent_of_strongest": null, "kinetic_energy_and_motion": "O 88%"}, {"frequency_cm-1": 513, "symmetry": "A2", "area_percent_of_strongest": null, "kinetic_energy_and_motion": "O 80%, B 20%"}, {"frequency_cm-1": 515, "symmetry": "B1", "area_percent_of_strongest": null, "kinetic_energy_and_motion": "O 81%, B 19%"}, {"frequency_cm-1": 518, "symmetry": "B2", "area_percent_of_strongest": null, "kinetic_energy_and_motion": "O 85%, B 15%"}, {"frequency_cm-1": 524, "symmetry": "B1", "area_percent_of_strongest": null, "kinetic_energy_and_motion": "O 85%"}, {"frequency_cm-1": 534, "symmetry": "A2", "area_percent_of_strongest": null, "kinetic_energy_and_motion": "O 82%, B 18%"}, {"frequency_cm-1": 553, "symmetry": "B2", "area_percent_of_strongest": null, "kinetic_energy_and_motion": "O 75%, B 25%"}, {"frequency_cm-1": 557, "symmetry": "A1", "area_percent_of_strongest": null, "kinetic_energy_and_motion": "O 80%, B 20%"}, {"frequency_cm-1": 558, "symmetry": "A2", "area_percent_of_strongest": null, "kinetic_energy_and_motion": "O 78%, B 22%"}, {"frequency_cm-1": 569, "symmetry": "B1", "area_percent_of_strongest": null, "kinetic_energy_and_motion": "O 76%, B 24%"}, {"frequency_cm-1": 577, "symmetry": "A1", "area_percent_of_strongest": null, "kinetic_energy_and_motion": "O 80%, B 20%"}, {"frequency_cm-1": 581, "symmetry": "B2", "area_percent_of_strongest": null, "kinetic_energy_and_motion": "O 79%, B 21%"}, {"frequency_cm-1": 583, "symmetry": "A2", "area_percent_of_strongest": null, "kinetic_energy_and_motion": "O 62%, B 38%"}, {"frequency_cm-1": 585, "symmetry": "B1", "area_percent_of_strongest": null, "kinetic_energy_and_motion": "O 71%, B 29%"}, {"frequency_cm-1": 605, "symmetry": "A2", "area_percent_of_strongest": null, "kinetic_energy_and_motion": "O 65%, B 35%"}, {"frequency_cm-1": 613, "symmetry": "B1", "area_percent_of_strongest": null, "kinetic_energy_and_motion": "O 67%, B 33%"}, {"frequency_cm-1": 618, "symmetry": "B2", "area_percent_of_strongest": null, "kinetic_energy_and_motion": "O 71%, B 29%"}, {"frequency_cm-1": 630, "symmetry": "A2", "area_percent_of_strongest": null, "kinetic_energy_and_motion": "O 61%, B 39%"}, {"frequency_cm-1": 640, "symmetry": "B1", "area_percent_of_strongest": null, "kinetic_energy_and_motion": "B 53%, O 47%"}, {"frequency_cm-1": 642, "symmetry": "A1", "area_percent_of_strongest": null, "kinetic_energy_and_motion": "O 77%, B 23%"}, {"frequency_cm-1": 661, "symmetry": "B2", "area_percent_of_strongest": null, "kinetic_energy_and_motion": "O 67%, B 33%"}, {"frequency_cm-1": 662, "symmetry": "A1", "area_percent_of_strongest": null, "kinetic_energy_and_motion": "O 63%, B 37%"}, {"frequency_cm-1": 678, "symmetry": "B1", "area_percent_of_strongest": null, "kinetic_energy_and_motion": "O 53%, B 47%"}, {"frequency_cm-1": 682, "symmetry": "A2", "area_percent_of_strongest": null, "kinetic_energy_and_motion": "O 66%, B 34%"}, {"frequency_cm-1": 690, "symmetry": "A1", "area_percent_of_strongest": null, "kinetic_energy_and_motion": "B 59%, O 41%"}, {"frequency_cm-1": 692, "symmetry": "B2", "area_percent_of_strongest": null, "kinetic_energy_and_motion": "O 57%, B 43%"}, {"frequency_cm-1": 695, "symmetry": "B1", "area_percent_of_strongest": null, "kinetic_energy_and_motion": "O 68%, B 32%"}, {"frequency_cm-1": 696, "symmetry": "A1", "area_percent_of_strongest": null, "kinetic_energy_and_motion": "O 53%, B 47%"}, {"frequency_cm-1": 699, "symmetry": "B2", "area_percent_of_strongest": null, "kinetic_energy_and_motion": "B 52%, O 48%"}, {"frequency_cm-1": 705, "symmetry": "A1", "area_percent_of_strongest": null, "kinetic_energy_and_motion": "B 51%, O 49%"}, {"frequency_cm-1": 709, "symmetry": "A1", "area_percent_of_strongest": null, "kinetic_energy_and_motion": "B 54%, O 46%"}, {"frequency_cm-1": 709, "symmetry": "B2", "area_percent_of_strongest": null, "kinetic_energy_and_motion": "B 66%, O 34%"}, {"frequency_cm-1": 711, "symmetry": "A2", "area_percent_of_strongest": null, "kinetic_energy_and_motion": "B 65%, O 35%"}, {"frequency_cm-1": 714, "symmetry": "B1", "area_percent_of_strongest": null, "kinetic_energy_and_motion": "B 59%, O 41%"}, {"frequency_cm-1": 720, "symmetry": "A2", "area_percent_of_strongest": null, "kinetic_energy_and_motion": "O 52%, B 47%"}, {"frequency_cm-1": 730, "symmetry": "B2", "area_percent_of_strongest": null, "kinetic_energy_and_motion": "O 53%, B 47%"}, {"frequency_cm-1": 733, "symmetry": "B1", "area_percent_of_strongest": null, "kinetic_energy_and_motion": "O 66%, B 34%"}, {"frequency_cm-1": 739, "symmetry": "A1", "area_percent_of_strongest": null, "kinetic_energy_and_motion": "O 75%, B 25%"}, {"frequency_cm-1": 740, "symmetry": "A2", "area_percent_of_strongest": null, "kinetic_energy_and_motion": "O 69%, B 31%"}, {"frequency_cm-1": 748, "symmetry": "A1", "area_percent_of_strongest": null, "kinetic_energy_and_motion": "O 74%, B 26%"}, {"frequency_cm-1": 749, "symmetry": "A2", "area_percent_of_strongest": null, "kinetic_energy_and_motion": "O 79%, B 21%"}, {"frequency_cm-1": 751, "symmetry": "B1", "area_percent_of_strongest": null, "kinetic_energy_and_motion": "O 73%, B 27%"}, {"frequency_cm-1": 753, "symmetry": "B2", "area_percent_of_strongest": null, "kinetic_energy_and_motion": "O 68%, B 32%"}, {"frequency_cm-1": 754, "symmetry": "B2", "area_percent_of_strongest": null, "kinetic_energy_and_motion": "O 78%, B 22%"}, {"frequency_cm-1": 754, "symmetry": "B1", "area_percent_of_strongest": null, "kinetic_energy_and_motion": "O 89%"}, {"frequency_cm-1": 758, "symmetry": "A1", "area_percent_of_strongest": null, "kinetic_energy_and_motion": "O 84%, B 16%"}, {"frequency_cm-1": 761, "symmetry": "B2", "area_percent_of_strongest": null, "kinetic_energy_and_motion": "O 88%"}, {"frequency_cm-1": 775, "symmetry": "A2", "area_percent_of_strongest": null, "kinetic_energy_and_motion": "O 81%, B 19%"}, {"frequency_cm-1": 815, "symmetry": "B2", "area_percent_of_strongest": null, "kinetic_energy_and_motion": "O 70%, B 30%"}, {"frequency_cm-1": 822, "symmetry": "A1", "area_percent_of_strongest": null, "kinetic_energy_and_motion": "O 68%, B 32%"}, {"frequency_cm-1": 834, "symmetry": "B1", "area_percent_of_strongest": null, "kinetic_energy_and_motion": "O 58%, B 42%; stretches B–O"}, {"frequency_cm-1": 836, "symmetry": "A2", "area_percent_of_strongest": null, "kinetic_energy_and_motion": "O 66%, B 34%; stretches B–O"}, {"frequency_cm-1": 853, "symmetry": "A2", "area_percent_of_strongest": null, "kinetic_energy_and_motion": "O 52%, B 48%; stretches B–O"}, {"frequency_cm-1": 861, "symmetry": "B1", "area_percent_of_strongest": null, "kinetic_energy_and_motion": "B 52%, O 48%; stretches B–O"}, {"frequency_cm-1": 864, "symmetry": "B2", "area_percent_of_strongest": null, "kinetic_energy_and_motion": "O 55%, B 45%"}, {"frequency_cm-1": 873, "symmetry": "A2", "area_percent_of_strongest": null, "kinetic_energy_and_motion": "B 56%, O 44%; stretches B–O"}, {"frequency_cm-1": 874, "symmetry": "A1", "area_percent_of_strongest": null, "kinetic_energy_and_motion": "O 53%, B 47%; stretches B–O"}, {"frequency_cm-1": 895, "symmetry": "A1", "area_percent_of_strongest": null, "kinetic_energy_and_motion": "B 60%, O 40%; stretches B–O"}, {"frequency_cm-1": 898, "symmetry": "B2", "area_percent_of_strongest": null, "kinetic_energy_and_motion": "B 57%, O 43%; stretches B–O"}, {"frequency_cm-1": 898, "symmetry": "B1", "area_percent_of_strongest": null, "kinetic_energy_and_motion": "B 59%, O 41%; stretches B–O"}, {"frequency_cm-1": 902, "symmetry": "A2", "area_percent_of_strongest": null, "kinetic_energy_and_motion": "B 65%, O 35%; stretches B–O"}, {"frequency_cm-1": 914, "symmetry": "A1", "area_percent_of_strongest": null, "kinetic_energy_and_motion": "B 54%, O 45%; stretches B–O"}, {"frequency_cm-1": 916, "symmetry": "B2", "area_percent_of_strongest": null, "kinetic_energy_and_motion": "O 53%, B 47%; stretches B–O"}, {"frequency_cm-1": 920, "symmetry": "B2", "area_percent_of_strongest": null, "kinetic_energy_and_motion": "B 55%, O 45%; stretches B–O"}, {"frequency_cm-1": 927, "symmetry": "B1", "area_percent_of_strongest": null, "kinetic_energy_and_motion": "B 50%, O 50%; stretches B–O"}, {"frequency_cm-1": 931, "symmetry": "A2", "area_percent_of_strongest": null, "kinetic_energy_and_motion": "B 50%, O 50%; stretches B–O"}, {"frequency_cm-1": 942, "symmetry": "A1", "area_percent_of_strongest": null, "kinetic_energy_and_motion": "O 51%, B 49%; stretches B–O"}, {"frequency_cm-1": 948, "symmetry": "B2", "area_percent_of_strongest": null, "kinetic_energy_and_motion": "O 53%, B 47%; stretches B–O"}, {"frequency_cm-1": 955, "symmetry": "A1", "area_percent_of_strongest": null, "kinetic_energy_and_motion": "B 61%, O 39%; stretches B–O"}, {"frequency_cm-1": 959, "symmetry": "B1", "area_percent_of_strongest": null, "kinetic_energy_and_motion": "B 64%, O 36%; stretches B–O"}, {"frequency_cm-1": 963, "symmetry": "A2", "area_percent_of_strongest": null, "kinetic_energy_and_motion": "O 51%, B 49%; stretches B–O"}, {"frequency_cm-1": 970, "symmetry": "B1", "area_percent_of_strongest": null, "kinetic_energy_and_motion": "O 54%, B 46%; stretches B–O"}, {"frequency_cm-1": 976, "symmetry": "A1", "area_percent_of_strongest": null, "kinetic_energy_and_motion": "B 56%, O 43%; stretches B–O"}, {"frequency_cm-1": 977, "symmetry": "B2", "area_percent_of_strongest": null, "kinetic_energy_and_motion": "O 62%, B 38%; stretches B–O"}, {"frequency_cm-1": 987, "symmetry": "A2", "area_percent_of_strongest": null, "kinetic_energy_and_motion": "O 62%, B 38%; stretches B–O"}, {"frequency_cm-1": 993, "symmetry": "A1", "area_percent_of_strongest": null, "kinetic_energy_and_motion": "O 74%, B 26%; stretches B–O"}, {"frequency_cm-1": 998, "symmetry": "B1", "area_percent_of_strongest": null, "kinetic_energy_and_motion": "B 55%, O 45%; stretches B–O"}, {"frequency_cm-1": 1009, "symmetry": "B2", "area_percent_of_strongest": null, "kinetic_energy_and_motion": "O 64%, B 36%; stretches B–O"}, {"frequency_cm-1": 1022, "symmetry": "A2", "area_percent_of_strongest": null, "kinetic_energy_and_motion": "B 61%, O 39%; stretches B–O"}, {"frequency_cm-1": 1022, "symmetry": "B1", "area_percent_of_strongest": null, "kinetic_energy_and_motion": "B 56%, O 44%; stretches B–O"}, {"frequency_cm-1": 1025, "symmetry": "A1", "area_percent_of_strongest": null, "kinetic_energy_and_motion": "O 64%, B 36%; stretches B–O"}, {"frequency_cm-1": 1040, "symmetry": "B2", "area_percent_of_strongest": null, "kinetic_energy_and_motion": "B 57%, O 43%; stretches B–O"}, {"frequency_cm-1": 1056, "symmetry": "B1", "area_percent_of_strongest": null, "kinetic_energy_and_motion": "O 59%, B 41%; stretches B–O"}, {"frequency_cm-1": 1076, "symmetry": "A2", "area_percent_of_strongest": null, "kinetic_energy_and_motion": "B 58%, O 42%; stretches B–O"}, {"frequency_cm-1": 1103, "symmetry": "A2", "area_percent_of_strongest": null, "kinetic_energy_and_motion": "B 53%, O 47%; stretches B–O"}, {"frequency_cm-1": 1103, "symmetry": "A1", "area_percent_of_strongest": null, "kinetic_energy_and_motion": "O 64%, B 36%; stretches B–O"}, {"frequency_cm-1": 1112, "symmetry": "B1", "area_percent_of_strongest": null, "kinetic_energy_and_motion": "O 64%, B 36%; stretches B–O"}, {"frequency_cm-1": 1113, "symmetry": "B1", "area_percent_of_strongest": null, "kinetic_energy_and_motion": "B 63%, O 37%; stretches B–O"}, {"frequency_cm-1": 1115, "symmetry": "A2", "area_percent_of_strongest": null, "kinetic_energy_and_motion": "B 64%, O 36%; stretches B–O"}, {"frequency_cm-1": 1115, "symmetry": "B2", "area_percent_of_strongest": null, "kinetic_energy_and_motion": "B 67%, O 33%; stretches B–O"}, {"frequency_cm-1": 1125, "symmetry": "A1", "area_percent_of_strongest": null, "kinetic_energy_and_motion": "B 77%, O 23%; stretches B–O"}, {"frequency_cm-1": 1126, "symmetry": "B1", "area_percent_of_strongest": null, "kinetic_energy_and_motion": "B 65%, O 35%; stretches B–O"}, {"frequency_cm-1": 1138, "symmetry": "A1", "area_percent_of_strongest": null, "kinetic_energy_and_motion": "B 60%, O 40%; stretches B–O"}, {"frequency_cm-1": 1142, "symmetry": "B2", "area_percent_of_strongest": null, "kinetic_energy_and_motion": "B 64%, O 36%; stretches B–O"}, {"frequency_cm-1": 1155, "symmetry": "A2", "area_percent_of_strongest": null, "kinetic_energy_and_motion": "B 58%, O 42%; stretches B–O"}, {"frequency_cm-1": 1156, "symmetry": "B2", "area_percent_of_strongest": null, "kinetic_energy_and_motion": "B 58%, O 42%; stretches B–O"}, {"frequency_cm-1": 1168, "symmetry": "B2", "area_percent_of_strongest": null, "kinetic_energy_and_motion": "B 76%, O 24%; stretches B–O"}, {"frequency_cm-1": 1177, "symmetry": "A1", "area_percent_of_strongest": null, "kinetic_energy_and_motion": "B 73%, O 27%; stretches B–O"}, {"frequency_cm-1": 1231, "symmetry": "A2", "area_percent_of_strongest": null, "kinetic_energy_and_motion": "B 71%, O 29%; stretches B–O"}, {"frequency_cm-1": 1238, "symmetry": "B1", "area_percent_of_strongest": null, "kinetic_energy_and_motion": "B 71%, O 29%; stretches B–O"}, {"frequency_cm-1": 1324, "symmetry": "A1", "area_percent_of_strongest": null, "kinetic_energy_and_motion": "B 75%, O 25%; stretches B–O"}, {"frequency_cm-1": 1327, "symmetry": "A2", "area_percent_of_strongest": null, "kinetic_energy_and_motion": "B 75%, O 25%; stretches B–O"}, {"frequency_cm-1": 1332, "symmetry": "B2", "area_percent_of_strongest": null, "kinetic_energy_and_motion": "B 75%, O 25%; stretches B–O"}, {"frequency_cm-1": 1343, "symmetry": "B1", "area_percent_of_strongest": null, "kinetic_energy_and_motion": "B 77%, O 23%; stretches B–O"}, {"frequency_cm-1": 1351, "symmetry": "B1", "area_percent_of_strongest": null, "kinetic_energy_and_motion": "B 71%, O 29%; stretches B–O"}, {"frequency_cm-1": 1356, "symmetry": "A1", "area_percent_of_strongest": null, "kinetic_energy_and_motion": "B 77%, O 23%; stretches B–O"}, {"frequency_cm-1": 1359, "symmetry": "B2", "area_percent_of_strongest": null, "kinetic_energy_and_motion": "B 75%, O 25%; stretches B–O"}, {"frequency_cm-1": 1369, "symmetry": "A2", "area_percent_of_strongest": null, "kinetic_energy_and_motion": "B 73%, O 27%; stretches B–O"}, {"frequency_cm-1": 1373, "symmetry": "A1", "area_percent_of_strongest": null, "kinetic_energy_and_motion": "B 75%, O 25%; stretches B–O"}, {"frequency_cm-1": 1382, "symmetry": "B2", "area_percent_of_strongest": null, "kinetic_energy_and_motion": "B 72%, O 28%; stretches B–O"}, {"frequency_cm-1": 1394, "symmetry": "A1", "area_percent_of_strongest": null, "kinetic_energy_and_motion": "B 71%, O 29%; stretches B–O"}, {"frequency_cm-1": 1394, "symmetry": "B2", "area_percent_of_strongest": null, "kinetic_energy_and_motion": "B 71%, O 29%; stretches B–O"}, {"frequency_cm-1": 1399, "symmetry": "B1", "area_percent_of_strongest": null, "kinetic_energy_and_motion": "B 72%, O 28%; stretches B–O"}, {"frequency_cm-1": 1421, "symmetry": "B1", "area_percent_of_strongest": null, "kinetic_energy_and_motion": "B 71%, O 29%; stretches B–O"}, {"frequency_cm-1": 1426, "symmetry": "A1", "area_percent_of_strongest": null, "kinetic_energy_and_motion": "B 70%, O 29%; stretches B–O"}, {"frequency_cm-1": 1428, "symmetry": "A2", "area_percent_of_strongest": null, "kinetic_energy_and_motion": "B 71%, O 29%; stretches B–O"}, {"frequency_cm-1": 1443, "symmetry": "A2", "area_percent_of_strongest": null, "kinetic_energy_and_motion": "B 68%, O 32%; stretches B–O"}, {"frequency_cm-1": 1453, "symmetry": "B2", "area_percent_of_strongest": null, "kinetic_energy_and_motion": "B 68%, O 32%; stretches B–O"}], "optical_modes_by_where_symmetry_allows_them": {"Raman": "51A2", "Raman and infrared": "56A1 + 50B1 + 56B2"}, "mean_electronic_permittivity": 2.68}, "structure": {"cell": {"a": 18.841, "b": 10.727, "c": 8.648}, "sites": [["Ba", "4a", 0, 0.0845, 0], ["Ba", "4a", 0, 0.3283, 0.3689], ["Ba", "8b", 0.1728, 0.2519, 0.7037], ["B", "4a", 0, 0.3279, 0.7795], ["B", "8b", 0.0652, 0.4167, 0.0112], ["B", "8b", 0.148, 0.2536, 0.1033], ["B", "8b", 0.1627, 0.0993, 0.3143], ["B", "8b", 0.1798, 0.032, 0.0493], ["B", "8b", 0.19, 0.4671, 0.0295], ["O", "4a", 0, 0.2421, 0.6663], ["O", "4a", 0, 0.4761, 0.0544], ["O", "8b", 0.063, 0.369, 0.8481], ["O", "8b", 0.08, 0.3129, 0.1144], ["O", "8b", 0.1224, 0.4878, 0.5188], ["O", "8b", 0.1425, 0.1435, 0.0029], ["O", "8b", 0.1535, 0.0794, 0.4688], ["O", "8b", 0.1652, 0.0014, 0.214], ["O", "8b", 0.1713, 0.2185, 0.262], ["O", "8b", 0.203, 0.3409, 0.0395], ["O", "8b", 0.2434, 0.4471, 0.5291], ["F", "4a", 0, 0.0888, 0.2957]], "relaxed_in": "r²SCAN", "starting_structure": "a measured one from the Crystallography Open Database"}, "ground_state": {"method": "r²SCAN", "program": "dft", "energy_above_hull_meV_per_atom": 0, "magnetic_order": "none"}, "notes_on_the_results": {"notes": ["Its lines under 50 cm⁻¹ aren't counted among the strongest, in the shares or in the efficiencies. They lie close to the laser's own line, and their areas go nearly as the inverse square of an unsure frequency. As calculated, and in percent of the strongest line above 50 cm⁻¹, those areas are 24 at 29, 50 at 34, 42 at 36, 31 at 46, 2 at 49 and 12 at 50 cm⁻¹.", "By the unsettled areas, the line of largest area above 50 cm⁻¹, at 85 cm⁻¹ and of symmetry A1, has an efficiency of 2.84 × 10⁻⁹ per cm and steradian, and 4% of the area of all the transverse lines above 50 cm⁻¹. Together, they have 73.0 × 10⁻⁹ per cm and steradian.", "The line at 119 cm⁻¹ is 98% as strong as the strongest, so a small error could make them change places.", "No strongest line or area counts as a value, since the structure is unstable as calculated.", "In the vibration at 85 cm⁻¹, with the largest move of an atom taken as 0.1 Å, the first-order changes of length include +0.01 to +0.06 Å for Ba–F (2.56 to 2.65 Å long, and changing most at 2.56), −0.13 to +0.02 Å for Ba–O (2.64 to 3.15 Å long, and changing most at 3.04) and −0.14 to +0.04 Å for Ba–B (3.23 to 3.86 Å long, and changing most at 3.77).", "For the three strongest lines above 50 cm⁻¹ by the unsettled areas, the sites with at least 15% of the kinetic energy are: Ba2 (35%) and Ba1 (34%) in the A1 line at 85 cm⁻¹; Ba3 (38%) and O3 (16%) in the A1 line at 119 cm⁻¹; O8 (21%) and O9 (16%) in the A1 line at 758 cm⁻¹. An element's sites are numbered in the structure's order.", "An imaginary frequency means that in r²SCAN the crystal would distort along that vibration. Moving the atoms along the vibration at 48i cm⁻¹ would lower the space group to P2_1.", "The polar mode at 29 cm⁻¹ is so soft that a small error in the forces would move it far."]}, "run_times": {"this_property": ["r²SCAN DFPT Γ-point phonons, permittivity and Born charges with their ground state (72 atoms, 16 k-points, further k-points of its own for the field's response): 13 min on 16 vCPUs (Intel Xeon).", "r²SCAN DFPT Raman tensors and χ⁽²⁾ with their ground state (72 atoms, 2×2×2 k-mesh, 12-point k-mesh for the density and further k-points of its own for the field's response): 2.1 min on 16 vCPUs (AMD EPYC).", "Together these used 3.9 vCPU-hours."]}}